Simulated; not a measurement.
{"formula": "Pd8Ge", "space_group": "I4/mmm", "property": "optical response and colour of a metal", "method": {"name": "r²SCAN", "program": "dft", "known_error": "In our tests on 21 metals, its reflectance near 633 nm missed the measured one by 4 percentage points in the median, but by 19 to 28 in copper, TiN and AuAl₂, and in an earlier test by 38 in VN."}, "notes": ["The spectrum is that of independent particles, without local fields or spin–orbit coupling. The free electrons' damping isn't calculated, but taken as 0.1 eV. The transitions between bands are smeared by 0.1 eV, and their lifetimes, which would smooth peaks and dips, are left out.", "A reflectance is a flat surface's at normal incidence, and the colour is that of its mirror reflection in daylight. They and ε are means over polarisations. The film is free-standing and has that mean ε, and the sunlight is AM1.5G. The sphere is far smaller than the wavelength, and a value for a range is a mean over photon energy.", "The lowest plasmon is taken as the first energy at which ε₁ rises through zero with an ε₂ under 2, or under 5 if that zero is sharp."], "structure": {"cell": {"a": 8.233, "c": 3.933}, "sites": [["Pd", "8h", 0.3361, 0.3361, 0], ["Pd", "8i", 0.3305, 0, 0], ["Ge", "2a", 0, 0, 0]], "relaxed_in": "r²SCAN", "starting_structure": "a calculated one from the Alexandria database"}, "values": {"unscreened_plasma_energy_of_free_electrons_eV": 5.22, "least_unscreened_plasma_energy_over_polarisations_eV": 5.08, "polarisation_of_plasmon_and_onset": "none, as they are those of the mean ε", "lowest_plasmon_eV": null, "interband_onset_eV": null, "reflectance_percent": {"450 nm": 60, "550 nm": 66, "633 nm": 68, "650 nm": 68}, "permittivity_at_633_nm": {"ε1": -12, "ε2": 20}, "interband_ε2": {"0.5 eV": 128, "0.75 eV": 70, "1 eV": 44, "1.25 eV": 32, "1.5 eV": 24, "2 eV": 19, "3 eV": 11, "5 eV": 5.5}, "plasmonic_quality_−ε1/ε2_at_633_nm": 0.62, "colour_CIELAB": {"L*": 85, "a*": 0, "b*": 5, "C*": 5}, "sunlight_absorbed_by_an_opaque_piece_percent": 29, "daylight_through_a_10_nm_film_percent": 24, "width_of_hyperbolic_range_eV": 0.0, "absorption_of_a_small_sphere_in_water_um2_per_um3": {"400 to 700 nm": 17, "700 to 1350 nm": 3.5}, "mean_interband_ε2_from_800_to_2500_nm": 53}, "ground_state": {"method": "r²SCAN", "program": "dft", "energy_above_hull_meV_per_atom": 42, "magnetic_order": "none"}, "notes_on_the_results": {"notes": ["The DFT code found the electrons' ground state again for the spectrum, with its own PAW datasets, at the structure that an earlier build had relaxed. The spectrum's ε₁ includes, at each photon energy, the part from the empty bands above those that are summed, and from the atoms' cores where their datasets allow that.", "The free electrons' plasma energy is 5.22 eV (5.1 across c and 5.5 along c). The mean ε₁ first rises through zero at 7.48 eV, but with an ε₂ of 2.6 that is too damped to count as a plasmon. With such a loss a zero counts only if its width is under a fifth of its energy, and this one's width is 3.78 eV. The mean ε has no plasmon up to 24 eV.", "The mean ε₂ of the transitions between bands is already over 1 at 0.3 eV, the lowest energy that is looked at, so no onset is given.", "The absorption of a small sphere of it in water has no strong, clear peak between 0.5 and 5 eV, but rises to 91 μm² per μm³ by 5 eV. The sphere's plasmon needs ε₁ near −3.5 and a small ε₂.", "From 7.41 eV to 7.51 eV, ε₁ is negative for one polarisation and positive for another. But to count as hyperbolic it has to be larger in size than ε₂ in both, and no such range is 0.05 eV wide. Within that stretch it comes nearest at 7.46 eV, where ε is −0.08 + 2.7i across c and 0.08 + 2.5i along c."]}, "run_times": {"this_property": ["r²SCAN single point with independent-particle optics (9 atoms, 648 k-points, 85 empty bands, k·p interpolation between the k-points): 29 s on 16 vCPUs (Intel Xeon)."]}}